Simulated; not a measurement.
{"formula": "KSmHP3O10", "space_group": "P-1", "property": "orbital make-up of the electronic states", "method": {"name": "r²SCAN, with Löwdin's projections of the states", "program": "our DFT code", "known_error": "In our tests on 61 crystals, our DFT code and VASP agreed within 0.05 eV on a centre and 1 point on a share nine times in ten, but another choice of orbitals often changes a share by 10 to 60% of itself, and typically moves a centre by 0.1 eV, or by 0.3 for an early metal's d and 0.7 for a metal's p."}, "notes": ["Our DFT code projects the states on free atoms' orbitals, made orthogonal by Löwdin's method, and our own script averages over energy, so counts and shares are approximate.", "A shell's centre is the mean energy of the middle 80% of its filled states, over all its element's atoms, and its marks are the means around their 10% and 90% points. Its count includes its share of the bonds, so a formally empty shell has one too.", "What a shell has below the lowest energy that is counted, as in the 2s bands of N, O and F, is left out, so its count can be short.", "Energies are from the valence-band top, and states are counted down to −12 eV, or −17 for K 3p. A shell may have gaps between its marks, so its centre is a mean and needn't be a level. Weight in a distant band can pull a mark far out, and the centre too.", "The shares of the highest filled and the lowest empty state are means over any states that are degenerate with them. Those within 0.3 eV can differ, since a flatter band nearby can outweigh that state.", "The d shell of Sm is wide enough to take in part of the neighbours' states, so its weight in the filled states can be too high.", "The remaining notes are on the crystal's structure and ground state.", "Sm is calculated as trivalent, with its 4f electrons held in the core, so their moment and levels are left out. Its PAW file is pslibrary's, regenerated with an added f projector that was set by agreement with VASP.", "Sm's empty 4f level may really lie below the conduction band, and narrow the gap.", "The gap in r²SCAN is usually too narrow, unless a real 4f level lies inside it."], "caution": "Some of these results are doubtful; see the notes after them.", "values": {"filled_shells": {"K 3p": {"electrons_per_atom": 6.0, "centre_eV": -10.81, "lower_mark_eV": -10.9, "upper_mark_eV": -10.7}, "Sm 5d": {"electrons_per_atom": 1.1, "centre_eV": -3.33, "lower_mark_eV": -5.8, "upper_mark_eV": -0.9}, "H 1s": {"electrons_per_atom": 0.4, "centre_eV": -7.16, "lower_mark_eV": -9.7, "upper_mark_eV": -4.2}, "P 3p": {"electrons_per_atom": 1.1, "centre_eV": -5.22, "lower_mark_eV": -9.3, "upper_mark_eV": -2.1}, "O 2p": {"electrons_per_atom": 5.0, "centre_eV": -2.63, "lower_mark_eV": -6.5, "upper_mark_eV": -0.5}}, "shares_within_0.3_eV_of_the_valence_band_top_percent": {"O 2p": 97, "Sm 5d": 1, "the rest": 2}, "shares_within_0.3_eV_of_the_conduction_band_bottom_percent": {"Sm 5d": 5, "O 2p": 3, "H 1s": 2, "P 3p": 1, "the rest": 89}, "shares_of_the_highest_filled_state_percent": {"O 2p": 98, "Sm 5d": 1, "the rest": 1}, "shares_of_the_lowest_empty_state_percent": {"Sm 5d": 2, "O 2p": 2, "H 1s": 2, "P 3p": 1, "the rest": 93}}, "structure": {"cell": {"a": 6.961, "b": 7.729, "c": 8.563, "alpha": 73.49, "beta": 73.52, "gamma": 82.51}, "sites": [["K", "2i", 0.2076, 0.2181, 0.038], ["Sm", "2i", 0.2253, 0.1292, 0.5117], ["H", "2i", 0.3137, 0.6974, 0.0792], ["P", "2i", 0.1467, 0.5385, 0.639], ["P", "2i", 0.3286, 0.7291, 0.8152], ["P", "2i", 0.3296, 0.8082, 0.3412], ["O", "2i", 0.0421, 0.3455, 0.3358], ["O", "2i", 0.1348, 0.9277, 0.3699], ["O", "2i", 0.1345, 0.3387, 0.6759], ["O", "2i", 0.1938, 0.891, 0.7622], ["O", "2i", 0.2571, 0.6415, 0.009], ["O", "2i", 0.278, 0.6024, 0.4489], ["O", "2i", 0.2831, 0.564, 0.7514], ["O", "2i", 0.4173, 0.8003, 0.1626], ["O", "2i", 0.4498, 0.2475, 0.2427], ["O", "2i", 0.4644, 0.869, 0.426]], "relaxed_in": "r²SCAN", "starting_structure": "a calculated one from the Materials Project"}, "ground_state": {"method": "r²SCAN", "program": "our DFT code", "energy_above_hull_meV_per_atom": 0, "magnetic_order_without_4f_moments": "none"}, "notes_on_the_results": {"notes": ["The highest energy at which K 3p holds most of the states is −10.72 eV, and the next band begins 0.30 eV above that.", "The rest of the states lies in shells that aren't named, such as most elements' outer s, or in no orbital, as between the atoms. At the conduction-band bottom it is so large that the named shells are a poor description. Most metals' empty p shells aren't projected on, so their neighbours' counts and shares take in part of that weight."]}, "run_times": {"this_property": ["Our DFT code, r²SCAN single point with density of states (32 atoms, 4×4×4 k-mesh, 504-point k-mesh for the density of states): 1.9 min on 16 vCPUs (AMD EPYC)."]}}